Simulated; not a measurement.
{"formula": "Cs3NdAc2Se6", "space_group": "C2/m", "property": "band gap", "method": {"name": "HSE06, without phonons or spin–orbit coupling, but for the values that name the coupling", "program": "our DFT code", "known_error": "In our tests on six semiconductors with 4f electrons in the core, HSE06's gap was narrower than the measured one, mostly an edge of absorption, by 0.35 eV on average and by up to 0.6."}, "notes": ["HSE06's band edges were sought on its k-mesh, at points where the ground state's bands lie at or near their edges, and where its own levels pointed to a narrower gap. So a place that symmetry doesn't fix is usually taken from those bands, and is only rough.", "Real 4f levels can lie within the gap, and absorb light below it.", "Coordinates of k are in the reciprocal axes of the conventional cell.", "The remaining notes are on the crystal's structure and ground state.", "Nd is calculated as trivalent, with its 4f electrons held in the core, so their moment and levels are left out. Its PAW file is pslibrary's, regenerated with an added f projector that was set by agreement with VASP.", "The ground state's values with spin–orbit coupling are our DFT code's without it, plus the changes that VASP finds in r²SCAN, since our DFT code can't add it with our PAW files that hold 4f electrons in the core."], "caution": "The crystal's structure or ground state is in some doubt; see the notes after the results.", "values": {"band_gap_eV": 2.99, "gap_type": "indirect", "valence_top_at": "Γ", "conduction_bottom_at": "zone-boundary point k = (0, 1, 0)", "least_direct_gap_eV": 3.18, "least_direct_gap_at": "near k = (0.5, 0.37, −0.5)", "band_gap_with_spin_orbit_eV": 2.83, "least_direct_gap_with_spin_orbit_eV": 3.04}, "structure": {"cell": {"a": 7.821, "b": 13.545, "c": 8.745, "beta": 107.35}, "sites": [["Cs", "2a", 0, 0, 0], ["Cs", "4g", 0, 0.3316, 0], ["Nd", "2d", 0, 0.5, 0.5], ["Ac", "4h", 0, 0.1665, 0.5], ["Se", "4i", 0.244, 0, 0.6971], ["Se", "8j", 0.2263, 0.3391, 0.6962]], "relaxed_in": "r²SCAN+rVV10", "starting_structure": "a calculated one from the Alexandria database"}, "ground_state": {"method": "r²SCAN+rVV10", "program": "our DFT code", "energy_above_hull_meV_per_atom": 5, "band_gap_eV": 2.5, "band_gap_with_spin_orbit_eV": 2.33, "magnetic_order_without_4f_moments": "none"}, "notes_on_the_results": {"notes": ["The gap with spin–orbit coupling is HSE06's, less the 0.16 eV that the coupling takes from the gap in VASP's r²SCAN on this structure. That is only an estimate, and may be too wide, since VASP's band edges weren't searched for. The least direct gap with it is estimated in the same way. The coupling can't be added in our DFT code, since our PAW files with 4f electrons in the core are only scalar-relativistic.", "The remaining notes are on the crystal's structure and ground state.", "The ground state's band edges weren't searched for again with spin–orbit coupling, so its gap with that may be too wide."]}, "run_times": {"this_property": ["Our DFT code, HSE06 single point with band energies (12 atoms, 3×3×3 k-mesh, bands at 7 k-points): 8.0 min on 32 vCPUs (Intel Xeon)."]}}